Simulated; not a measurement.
{"formula": "ZrFe4Zn", "space_group": "F-43m", "property": "electric field gradients and quadrupole couplings", "method": {"name": "r²SCAN", "program": "dft", "known_error": "In our tests on 74 crystals, none a known magnet or with a U, 83 quadrupole couplings lay typically 10% from the measured ones, but small ones can be far off, and in four salts with nearly degenerate d orbitals Fe's Mössbauer splittings were mostly 1.6 to 3 times too large."}, "notes": ["The gradients are for atoms at rest. Vzz is the tensor's principal value of largest size.", "The gradients are those of the magnetic state, whose order, uneven filling of the orbitals or slight distortion can give a site a gradient or an asymmetry that the structure's symmetry forbids. Where it makes a site's atoms differ, the largest is given.", "The remaining notes are on the crystal's structure and ground state.", "r²SCAN puts the magnetic metals Cr, Fe and Co too low in energy beside many of their compounds, so one that has been made can seem unstable, most of all where that element is among its competing phases.", "r²SCAN can give a metal moments that are too large, or that the real one lacks, and can choose the wrong order."], "structure": {"cell": {"a": 6.912}, "sites": [["Zr", "4a", 0, 0, 0], ["Fe", "16e", 0.6254, 0.6254, 0.6254], ["Zn", "4c", 0.25, 0.25, 0.25]], "relaxed_in": "r²SCAN", "starting_structure": "a calculated one from the Open Quantum Materials Database"}, "values": {"sites": {"Zr": {"Vzz_1e21_V_per_m2": 0.0}, "Fe": {"Vzz_1e21_V_per_m2": -7.91, "asymmetry": 0.0, "Vzz_axis": "along ⟨111⟩"}, "Zn": {"Vzz_1e21_V_per_m2": 0.0}}}, "ground_state": {"method": "r²SCAN", "program": "dft", "energy_above_hull_meV_per_atom": 93, "magnetic_order": "ferrimagnetic"}, "notes_on_the_results": {"notes": ["Among the atoms of Fe, Vzz lies along 4 different directions.", "By Löwdin's projections, Fe's d orbitals hold 6.82 electrons, and dxy + dx²−y² − (dxz + dyz)/2 − dz² is −0.09, with z along the axis of Vzz. These counts move charge from anions to cations, so they compare only between sites with like neighbours, and to about 0.03 electron. A positive imbalance makes Vzz more positive, but uneven p orbitals, which aren't counted, often outweigh it."]}, "run_times": {"this_property": ["r²SCAN single point with electric field gradients (6 atoms, 17×17×17 k-mesh, spin-polarised): 35 s on 16 vCPUs (AMD EPYC).", "r²SCAN single point with electric field gradients (6 atoms, 13×13×13 k-mesh, spin-polarised): 47 s on 4 vCPUs (AMD EPYC).", "r²SCAN single point (6 atoms, 10×10×10 k-mesh, spin-polarised): 37 s on 4 vCPUs (AMD EPYC).", "Together these used 15 vCPU-minutes."]}}